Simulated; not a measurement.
{"formula": "RbPbScF6", "space_group": "Imma", "property": "Bader charges", "method": {"name": "r²SCAN, with Bader's analysis of the density", "program": "our DFT code", "known_error": "In our tests on over 100 crystals, our DFT code's and VASP's mean charges of an element differed by 0.01 e in the median, and by about 0.3 e at most, in perchlorates, where our DFT code's match a calculation with all the electrons."}, "notes": ["A Bader charge is not an oxidation state: in a salt it's usually smaller, and in an alloy it also counts how the atoms share the space.", "Our own script averages the atoms' charges, and gives any maximum of the density on a bond between two like atoms of a non-metal or metalloid to those atoms.", "The values leave out spin–orbit coupling.", "The remaining notes are on the crystal's structure and ground state.", "The gap of a halide in r²SCAN is typically 25 to 35% too narrow, by our tests.", "With spin–orbit coupling a gap in r²SCAN is usually too narrow, so it needn't be nearer the real one than the gap without."], "values": {"mean_charges_e": {"Rb": 0.93, "Pb": 1.62, "Sc": 2.23, "F": -0.8}, "mean_basin_volumes_Å3": {"Rb": 28.6, "Pb": 21.4, "Sc": 8.1, "F": 16.9}}, "structure": {"cell": {"a": 7.733, "b": 7.927, "c": 10.601}, "sites": [["Rb", "4e", 0, 0.25, 0.594], ["Pb", "4a", 0, 0, 0], ["Sc", "4c", 0.25, 0.25, 0.25], ["F", "4e", 0, 0.25, 0.1887], ["F", "4e", 0, 0.25, 0.8732], ["F", "16j", 0.2165, 0.0734, 0.3816]], "relaxed_in": "r²SCAN", "starting_structure": "a calculated one from the Alexandria database"}, "ground_state": {"method": "r²SCAN", "program": "our DFT code", "energy_above_hull_meV_per_atom": 52, "magnetic_order": "none"}, "run_times": {"this_property": ["Our DFT code, r²SCAN single point with Bader charges (18 atoms, 5×5×5 k-mesh): 31 s on 4 vCPUs (Intel Xeon)."]}}